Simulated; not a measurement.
{"series": "Au through sheets with O in place of one chalcogen of the upper face", "what_changes": "the sheet", "about": "These values are gathered from the members' own records, and the series may have further members that aren't given here. A pair of members is compared in the methods that have both. The methods disagree on it if two put it in opposite orders, each by more than any stated margin, and it's otherwise too close to tell if one is within that margin. Signs are counted likewise. A percentage is null where the mean size is within the margin. Agreement between methods doesn't show that they're right.", "quantities": [{"quantity": "the barrier for one neutral atom to pass through, from where it lands on the upper face (0 where it falls into the opening; a low one can hide a deep trap, as it leaves out the energy to get away), in eV", "methods_and_checks": ["Plane-wave PAW DFT in our DFT code, on a neutral, free-standing sheet. r²SCAN+rVV10 (in TaS₂ and NbS₂, rev-vdW-DF2) relaxed the minima and paths, which the learned potential PET-MAD-S 1.6 proposed, and the other functionals are single points at its structures. The barriers are unchecked, as we found no measured one for a metal's passage through a known opening. Against related measurements, mostly on supported sheets or bulk crystals, r²SCAN+rVV10 missed two of our marks. Taking a top under the free atom's energy plus 0.3 eV as passable, it gave 4 of 5 reported outcomes (3 of them inferred with DFT's help), but not the only one that was blocked, Au at bilayer silica. For K on graphene it gave a binding 46% (0.46 eV) stronger, and a height just over 7% lower, than those on graphite, against marks of 25% and 7%. It met our marks on 6 bond lengths in graphene's holes (1.2% off on average; 4 are EXAFS fits of N-doped carbon powders) and on adatoms' sites and magnetism (5 of 6 right, but not Co's site). The search can miss a lower path or minimum. A second one, with other random starts and twice the effort, moved 5 of 58 random cases' barriers by over 0.1 eV: one down by 0.4 eV (53%), and four up by 8 to 14%. Another learned potential led DFT to a barrier over 0.1 eV lower in 2 of 27 (by 4 to 5%), and to such a deeper minimum in 1 of 28 (by 7% of its binding). Cells about twice as large moved 10 barriers by 0.05 eV on average (1.5% of their mean, but 45% of the smallest), and their binding energies by up to 7%, though the cases that depend most on the k-mesh weren't among them. In 4 cases VASP, on the same structures, differed by up to 0.02 eV in the barrier (at most 8%) and up to 0.13 eV in the binding energy (29% of that one)."], "members": [{"member": "monolayer 1H-MoSe₂", "r²SCAN+rVV10": 3.47, "HSE06+rVV10": 3.07, "rev-vdW-DF2": 3.64, "RPBE": 4.17}, {"member": "monolayer 1H-MoS₂", "r²SCAN+rVV10": 5.74, "HSE06+rVV10": 5.25, "rev-vdW-DF2": 5.83, "RPBE": 6.45}, {"member": "monolayer 1H-MoTe₂", "r²SCAN+rVV10": 1.48, "HSE06+rVV10": 1.29, "rev-vdW-DF2": 1.65, "RPBE": 1.92}, {"member": "monolayer 1H-TaS₂", "rev-vdW-DF2": 2.85, "r²SCAN+rVV10": 2.81, "RPBE": 2.89}, {"member": "monolayer 1H-WSe₂", "r²SCAN+rVV10": 4.07, "HSE06+rVV10": 3.88, "rev-vdW-DF2": 4.27, "RPBE": 4.86}, {"member": "monolayer 1H-WS₂", "note": "A trap lies on the path, out of which the atom has to climb about 6.7 eV in r²SCAN+rVV10, more than the barrier from above.", "r²SCAN+rVV10": 6.55, "HSE06+rVV10": 6.3, "rev-vdW-DF2": 6.64, "RPBE": 7.28}], "agreement": {"margin": 0.1, "all methods": {"on_each_member's_sign": {"agree": 6, "disagree": 0}, "on_each_pair's_order": {"agree": 15, "disagree": 0}}, "rev-vdW-DF2 against r²SCAN+rVV10": {"on_each_member's_sign": {"agree": 6, "disagree": 0}, "on_each_pair's_order": {"agree": 15, "disagree": 0}, "mean_difference": 0.127, "mean_absolute_difference_as_percent_of_the_mean_size": 3.2, "mean_absolute_difference_in_changes_between_members_as_percent_of_their_mean_size": 3.2}, "RPBE against r²SCAN+rVV10": {"on_each_member's_sign": {"agree": 6, "disagree": 0}, "on_each_pair's_order": {"agree": 15, "disagree": 0}, "mean_difference": 0.575, "mean_absolute_difference_as_percent_of_the_mean_size": 14.3, "mean_absolute_difference_in_changes_between_members_as_percent_of_their_mean_size": 12.8}, "HSE06+rVV10 against r²SCAN+rVV10": {"on_each_member's_sign": {"agree": 5, "disagree": 0}, "on_each_pair's_order": {"agree": 10, "disagree": 0}, "mean_difference": -0.304, "mean_absolute_difference_as_percent_of_the_mean_size": 7.1, "mean_absolute_difference_in_changes_between_members_as_percent_of_their_mean_size": 6.5}}}, {"quantity": "the atom's binding energy in the deepest minimum that was found at the opening with the sheet's atoms in their places, from the free atom (positive where it binds), in eV", "methods_and_checks": ["Plane-wave PAW DFT in our DFT code, on a neutral, free-standing sheet. r²SCAN+rVV10 (in TaS₂ and NbS₂, rev-vdW-DF2) relaxed the minima and paths, which the learned potential PET-MAD-S 1.6 proposed, and the other functionals are single points at its structures. The barriers are unchecked, as we found no measured one for a metal's passage through a known opening. Against related measurements, mostly on supported sheets or bulk crystals, r²SCAN+rVV10 missed two of our marks. Taking a top under the free atom's energy plus 0.3 eV as passable, it gave 4 of 5 reported outcomes (3 of them inferred with DFT's help), but not the only one that was blocked, Au at bilayer silica. For K on graphene it gave a binding 46% (0.46 eV) stronger, and a height just over 7% lower, than those on graphite, against marks of 25% and 7%. It met our marks on 6 bond lengths in graphene's holes (1.2% off on average; 4 are EXAFS fits of N-doped carbon powders) and on adatoms' sites and magnetism (5 of 6 right, but not Co's site). The search can miss a lower path or minimum. A second one, with other random starts and twice the effort, moved 5 of 58 random cases' barriers by over 0.1 eV: one down by 0.4 eV (53%), and four up by 8 to 14%. Another learned potential led DFT to a barrier over 0.1 eV lower in 2 of 27 (by 4 to 5%), and to such a deeper minimum in 1 of 28 (by 7% of its binding). Cells about twice as large moved 10 barriers by 0.05 eV on average (1.5% of their mean, but 45% of the smallest), and their binding energies by up to 7%, though the cases that depend most on the k-mesh weren't among them. In 4 cases VASP, on the same structures, differed by up to 0.02 eV in the barrier (at most 8%) and up to 0.13 eV in the binding energy (29% of that one)."], "members": [{"member": "monolayer 1H-MoSe₂", "r²SCAN+rVV10": 1.02, "HSE06+rVV10": 0.85, "rev-vdW-DF2": 0.9, "RPBE": 0.27}, {"member": "monolayer 1H-MoS₂", "r²SCAN+rVV10": 1.04, "HSE06+rVV10": 0.8, "rev-vdW-DF2": 0.9, "RPBE": 0.32}, {"member": "monolayer 1H-MoTe₂", "note": "In r²SCAN+rVV10 a minimum away from the opening lies 0.05 eV deeper.", "r²SCAN+rVV10": 1.39, "HSE06+rVV10": 1.23, "rev-vdW-DF2": 1.25, "RPBE": 0.64}, {"member": "monolayer 1H-TaS₂", "rev-vdW-DF2": 1.78, "r²SCAN+rVV10": 1.87, "RPBE": 1.0}, {"member": "monolayer 1H-WSe₂", "r²SCAN+rVV10": 0.94, "HSE06+rVV10": 0.77, "rev-vdW-DF2": 0.82, "RPBE": 0.27}, {"member": "monolayer 1H-WS₂", "r²SCAN+rVV10": 0.96, "HSE06+rVV10": 0.73, "rev-vdW-DF2": 0.81, "RPBE": 0.25}], "agreement": {"margin": 0.1, "all methods": {"on_each_member's_sign": {"agree": 6, "disagree": 0}, "on_each_pair's_order": {"agree": 9, "disagree": 0, "too_close_to_tell": 6}}, "rev-vdW-DF2 against r²SCAN+rVV10": {"on_each_member's_sign": {"agree": 6, "disagree": 0}, "on_each_pair's_order": {"agree": 9, "disagree": 0, "too_close_to_tell": 6}, "mean_difference": -0.127, "mean_absolute_difference_as_percent_of_the_mean_size": 10.5, "mean_absolute_difference_in_changes_between_members_as_percent_of_their_mean_size": 6.4}, "RPBE against r²SCAN+rVV10": {"on_each_member's_sign": {"agree": 6, "disagree": 0}, "on_each_pair's_order": {"agree": 9, "disagree": 0, "too_close_to_tell": 6}, "mean_difference": -0.745, "mean_absolute_difference_as_percent_of_the_mean_size": 61.9, "mean_absolute_difference_in_changes_between_members_as_percent_of_their_mean_size": 19.3}, "HSE06+rVV10 against r²SCAN+rVV10": {"on_each_member's_sign": {"agree": 5, "disagree": 0}, "on_each_pair's_order": {"agree": 4, "disagree": 0, "too_close_to_tell": 6}, "mean_difference": -0.194, "mean_absolute_difference_as_percent_of_the_mean_size": 18.1, "mean_absolute_difference_in_changes_between_members_as_percent_of_their_mean_size": 22.4}}}]}